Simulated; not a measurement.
{"formula": "AgP3O9", "space_group": "C222_1", "property": "effective masses", "method": {"name": "r²SCAN without spin–orbit coupling or phonons, as the bare bands' conductivity masses, averaged over each edge's carriers at 300 K", "program": "The DFT code and BoltzTraP2 26.3.1"}, "notes": ["A carrier's mass is the harmonic mean over directions.", "The distance to the next band is the least at one k-point, among the states within 0.1 eV of the edge.", "The masses are averaged over magnetic domains.", "The moments are held in their order, which a real crystal may have lost at 300 K. Another order, even of nearly the same energy, can halve or double a heavy mass.", "The remaining notes are on the crystal's structure and ground state.", "r²SCAN can choose the wrong magnetic order, or give one to a crystal that really has none."], "caution": "Some of these results are doubtful; see the notes after them.", "structure": {"cell": {"a": 9.382, "b": 9.817, "c": 6.907}, "sites": [["Ag", "4a", 0.2106, 0, 0], ["P", "4a", 0.7165, 0, 0], ["P", "8c", 0.0067, 0.2907, 0.4634], ["O", "4b", 0, 0.3503, 0.25], ["O", "8c", 0.0323, 0.1447, 0.0232], ["O", "8c", 0.1094, 0.3822, 0.9345], ["O", "8c", 0.1527, 0.325, 0.5403], ["O", "8c", 0.2023, 0.034, 0.6802]], "relaxed_in": "r²SCAN", "starting_structure": "a calculated one from the Alexandria database"}, "values": {"electron_mass_mₑ": 4.3, "electron_masses_by_direction_mₑ": {"along c": 3.5, "along b": 4.5, "along a": 5.6}, "electron_density_of_states_mass_mₑ": 6.3, "effective_density_of_conduction_states_at_300_K_per_cm3": 3.9e+20, "distance_to_the_next_conduction_band_of_its_spin_eV": 0.0, "hole_mass_mₑ": 1.4, "hole_masses_by_direction_mₑ": {"along b": 0.92, "along a": 0.98, "along c": 23}, "hole_density_of_states_mass_mₑ": 5.3, "effective_density_of_valence_states_at_300_K_per_cm3": 3e+20, "distance_to_the_next_valence_band_of_its_spin_eV": 0.0}, "ground_state": {"method": "r²SCAN", "program": "dft", "energy_above_hull_meV_per_atom": 70, "magnetic_order": "antiferromagnetic"}, "notes_on_the_results": {"notes": ["The gap of these bands, 0.62 eV, is well under HSE06's, 1.58, so their edges may be other states than the real ones, or have other shapes.", "The magnetic cell is twice as large as the crystal's primitive cell. That folds the bands, so the next band can be the same one, brought from another wavevector.", "The remaining notes are on the crystal's structure and ground state.", "Without a U, the gap in r²SCAN of a compound with moments on an open d shell can be several times too narrow."], "on_the_method": {"known_error": "We have no test on magnets or on bands as narrow as its electrons', whose masses depend strongly on the functional, and whose real carriers often hop as small polarons."}}, "run_times": {"this_property": ["r²SCAN single point with band energies, 9 runs (52 atoms, 4×4×4 k-mesh, spin-polarised): from 46 s (bands at 1 k-point) to 10 min (bands at 160 k-points) on 16 vCPUs (AMD EPYC), summing to 42 min.", "BoltzTraP2, band interpolation and Boltzmann transport (52 atoms, 24 bands, 496 irreducible k-points): 8 s on 4 vCPUs (AMD EPYC).", "Together these used 11 vCPU-hours."]}}